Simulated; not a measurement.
{"formula": "ZrPdSb", "space_group": "Pnma", "property": "electric field gradients and quadrupole couplings", "method": {"name": "r²SCAN", "program": "our DFT code", "known_error": "In our tests on 74 crystals, 83 quadrupole couplings of various elements lay typically 10% from the measured ones, and within 25% four times in five, though small ones can be far off."}, "notes": ["The gradients are for atoms at rest. Vzz is the tensor's principal value of largest size. A coupling is the size of eQVzz/h, for the isotope's tabulated quadrupole moment Q (Stone, IAEA, INDC(NDS)-0833, 2021).", "Spin–orbit coupling is left out, which can move the gradients at and beside Sb. In our tests it moved some heavy elements' by next to nothing, and Bi's in Bi₂Se₃ by over half.", "The gradient at Pd is what is left of large parts that cancel. In our repeats of gradients over 0.3 × 10²¹ V/m² that passed our other checks, our DFT code's and VASP's sizes differed by over a quarter at 3 of 36 sites of Pd and 12 of 55 of Pt."], "caution": "Some of these results are doubtful; see the notes after them.", "values": {"sites": {"Zr": {"Vzz_1e21_V_per_m2": -4.44, "asymmetry": 0.58, "isotope": "91Zr", "quadrupole_coupling_size_MHz": 18.9, "highest_NQR_line_MHz": 5.35}, "Pd": {"Vzz_1e21_V_per_m2": -1.88, "asymmetry": 0.56, "isotope": "105Pd", "quadrupole_coupling_size_MHz": 30.0, "highest_NQR_line_MHz": 8.55}, "Sb": {"Vzz_1e21_V_per_m2": 11.4, "asymmetry": 0.57, "Vzz_axis": "at 58° to its shortest bond (to Pd)", "isotope": "121Sb", "quadrupole_coupling_size_MHz": 150, "highest_NQR_line_MHz": 42.6}}}, "structure": {"cell": {"a": 6.837, "b": 4.339, "c": 7.974}, "sites": [["Zr", "4c", 0.0169, 0.25, 0.1969], ["Pd", "4c", 0.1646, 0.25, 0.5744], ["Sb", "4c", 0.2666, 0.25, 0.8949]], "relaxed_in": "r²SCAN", "starting_structure": "a measured one from the Crystallography Open Database"}, "ground_state": {"method": "r²SCAN", "program": "our DFT code", "energy_above_hull_meV_per_atom": 29, "magnetic_order": "none"}, "notes_on_the_results": {"notes": ["By Löwdin's projections, Sb's p orbital along the axis of Vzz holds 1.19 electrons, and the two across it 1.27 each on average. These counts move charge from anions to cations, so they compare only between sites with like neighbours, and to about 0.03 electron. In our tests an imbalance of under 0.2 electron followed the gradient poorly.", "At Zr and Pd, a coarser mesh of k-points may change the gradient by up to a quarter, or by 0.04 × 10²¹ V/m² where it is small."]}, "run_times": {"this_property": ["Our DFT code, r²SCAN single point with electric field gradients, 2 runs (12 atoms): 11 s (400 k-points) and 17 s (770 k-points) on 16 vCPUs (AMD EPYC).", "Our DFT code, r²SCAN single point (12 atoms, 400 k-points): 17 s on 16 vCPUs (AMD EPYC).", "Together these used 12 vCPU-minutes."]}}